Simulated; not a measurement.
{"formula": "Gd5Pd2O12", "space_group": "C2/m", "property": "relaxed structure and formation energy", "method": {"name": "r²SCAN", "program": "dft", "known_error": "On oxides and halides in our tests, it missed measured formation enthalpies by 0.07 eV per atom and volumes by 1% on average. Its competing phases and elements may have used any of our builds. Put on one zero, their energies agreed within 0.13 meV per atom in nine of ten, but about one magnetic run in fifty ended in another state."}, "notes": ["A learned potential took the relaxation's first steps, and DFT finished it. No distortion of lower symmetry was looked for, except any that an order of spins or orbitals brings, so the crystal may be unstable against one.", "The hull is built from a list of measured and predicted phases of these elements, in the same method. Most of those were relaxed by a learned potential and then loosely by DFT, which in a few left the potential's cell as it was.", "In our tests the cohesive energies of 22 transition metals missed by 0.4 eV per atom on average, and a compound carries its elements' errors in proportion.", "The states at the Fermi level are averaged over about 0.1 eV.", "A label such as Gd1 counts that element's sites, in the structure's order.", "Our list of phases has no other structure of this formula, so none was compared.", "Without a U, r²SCAN can turn an insulating oxide or halide with moments into a metal.", "r²SCAN can choose the wrong magnetic order in a metal."], "caution": "Some of these results are doubtful; see the notes after them.", "values": {"formation_energy_eV_per_atom": -2.648, "energy_above_hull_meV_per_atom": 26, "cohesive_energy_eV_per_atom": 5.93, "band_gap_eV": 0.0, "states_at_fermi_level_per_eV_per_atom": 0.47, "unenhanced_sommerfeld_coefficient_mJ_per_K2_per_mol_of_atoms": 1.11, "density_g_per_cm3": 7.66, "volume_Å3_per_atom": 13.59, "magnetic_order": "ferromagnetic", "kind_of_order_is_decided_in_this_method": false, "net_moment_μB_per_formula_unit": 34.0, "dimensions_of_bonding": 3, "is_polar": false, "nearest_neighbours_Å": {"Pd–O": 1.97, "Gd–O": 2.3}, "neighbours": {"Gd1": "6 O (2 at 2.33 and 4 at 2.34 Å) [GdO₆ octahedron, angles 78 to 102°]", "Gd2 and Gd3": "7 O at 2.30 to 2.42 Å", "Pd": "6 O (4 at 1.97 and 2 at 2.01 Å) [PdO₆ octahedron, angles 84 to 95°]", "O1": "2 Pd at 1.97 Å (95° apart) and 1 Gd at 2.33 Å", "O2": "2 Pd at 2.01 Å (96° apart) and 2 Gd at 2.39 and 2.42 Å", "O3": "4 Gd (1 at 2.32, 2 at 2.34 and 1 at 2.35 Å)", "O4": "1 Pd at 1.97 Å and 3 Gd (1 at 2.30, 1 at 2.39 and 1 at 2.41 Å)"}, "shortest_distances_of_other_pairs_Å": {"Pd–Pd": 2.91, "Gd–Pd": 3.36, "Gd–Gd": 3.5}, "lowest_mixture_of_other_formulas": [{"formula": "Gd2Pd2O7", "space_group": "Fd-3m", "share_of_atoms": 0.579, "formation_energy_eV_per_atom": -2.075, "structure_is_by_analogy": true}, {"formula": "Gd2O3", "space_group": "Ia-3", "share_of_atoms": 0.263, "formation_energy_eV_per_atom": -3.722, "structure_is_from": "the Materials Project"}, {"formula": "GdO2", "space_group": "C2/m", "share_of_atoms": 0.158, "formation_energy_eV_per_atom": -3.124, "structure_is_by_analogy": true}], "energy_above_that_mixture_meV_per_atom": 26}, "structure": {"cell": {"a": 12.531, "b": 5.896, "c": 7.314, "beta": 107.08}, "sites": [["Gd", "2a", 0, 0, 0], ["Gd", "4i", 0.3028, 0, 0.1419], ["Gd", "4i", 0.3068, 0, 0.6657], ["Pd", "4h", 0, 0.2471, 0.5], ["O", "4i", 0.0001, 0, 0.6816], ["O", "4i", 0.4998, 0, 0.3151], ["O", "8j", 0.1525, 0.2492, 0.0741], ["O", "8j", 0.1646, 0.262, 0.5829]], "relaxed_in": "r²SCAN", "before_relaxation": {"source": "a guess, made by putting other elements into another crystal's structure, and relaxing or resizing it with learned potentials", "space_group": "C2/m", "cell": {"a": 12.484, "b": 5.922, "c": 7.3, "beta": 107.18}, "sites": [["Gd", "2a", 0, 0, 0], ["Gd", "4i", 0.3025, 0, 0.1418], ["Gd", "4i", 0.3064, 0, 0.6641], ["Pd", "4h", 0, 0.2465, 0.5], ["O", "4i", 0.0007, 0, 0.6816], ["O", "4i", 0.4993, 0, 0.3152], ["O", "8j", 0.1522, 0.2489, 0.0741], ["O", "8j", 0.1656, 0.2624, 0.5839]]}}, "notes_on_the_results": {"notes": ["Through its 6 O, Gd1 shares edges with 2 Gd, and corners with 8 Gd (Gd–O–Gd 123 to 125°) and 4 Pd. Through its 7 O, Gd2 shares edges with 7 Gd and 2 Pd, and corners with 3 Gd. Through its 7 O, Gd3 shares edges with 6 Gd and 2 Pd, and corners with 3 Gd and 2 Pd. Through its 6 O, Pd shares edges with 4 Gd and 2 Pd, and corners with 4 Gd.", "The formation energy is relative to ferromagnetic hcp Gd, fcc Pd (ferromagnetic in r²SCAN, unlike the real metal; the moments lower that metal by about 10 meV per Pd atom) and O₂ molecules.", "The relaxed crystal is itself among the listed phases, one built by analogy with a form of Sm₅Pd₂O₁₂.", "The magnetic order is undecided, since the lowest states are too close to rank with confidence."]}, "run_times": {"relaxation_and_ground_state": ["The learned potential PET-OMat, first guess at the structure, which DFT may not use (19 atoms): 6 s on 4 vCPUs (AMD EPYC).", "r²SCAN single point (19 atoms, 48 k-points, spin-polarised): 50 s on 4 vCPUs (Intel Xeon).", "r²SCAN single point, 20 runs (spin-polarised): from 9 s (19 atoms, 72 k-points, light settings) to 3.4 min (38 atoms, 192 k-points) on 16 vCPUs, summing to 13 min.", "r²SCAN relaxation, 3 runs (spin-polarised, 5 steps): from 47 s (19 atoms, 180 k-points) to 1.9 min (38 atoms, 100 k-points) on 16 vCPUs (Intel Xeon), summing to 4.0 min.", "r²SCAN single point with band energies, 3 runs (19 atoms, 384 k-points, spin-polarised): from 50 s (bands at 93 k-points) to 2.3 min (bands at 283 k-points) on 16 vCPUs, summing to 4.2 min.", "Together these used 5.7 vCPU-hours."]}}